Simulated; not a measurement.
{"formula": "Au2UI8", "space_group": "P-1", "property": "Bader charges", "method": {"name": "r²SCAN+rVV10, with Bader's analysis of the density", "program": "our DFT code", "known_error": "In our tests on over 100 crystals, our DFT code's and VASP's mean charges of an element differed by 0.01 e in the median, and by about 0.3 e at most, in perchlorates, where our DFT code's match a calculation with all the electrons."}, "notes": ["Sites are numbered by element in the order of the structure's list, and are given only where an element's atoms differ by 0.05 e or more.", "A Bader charge is not an oxidation state: in a salt it's usually smaller, and in an alloy it also counts how the atoms share the space.", "Our own script averages the atoms' charges, and gives any maximum of the density on a bond between two like atoms of a non-metal or metalloid to those atoms.", "Electrons between the atoms, as in an electride, count as an atom's unless the density has a maximum there.", "The values leave out spin–orbit coupling.", "The remaining notes are on the crystal's structure and ground state.", "A partly filled 5f shell has several states in r²SCAN, and a calculation can end in one that is up to 0.1 eV per atom above the lowest, with another gap and another ranking of the magnetic orders.", "The ground state's moments on uranium are the spins alone, without the orbital moments that spin–orbit coupling brings. The real moments on uranium, and their order, may be quite different, or they may vanish.", "r²SCAN puts the filled 5f levels of uranium too high and the empty ones too low, which can close a gap.", "The ground state's band edges weren't searched for again with spin–orbit coupling, so its gap with that may be too wide. The ground state's two gaps alone don't show whether spin–orbit coupling has inverted the bands.", "Without a U, r²SCAN+rVV10 can turn an insulating oxide or halide with moments into a metal.", "r²SCAN+rVV10 can give a metal moments that are too large, or that the real one lacks, and can choose the wrong order."], "caution": "The crystal's structure or ground state is in some doubt; see the notes after the results.", "values": {"mean_charges_e": {"Au": 0.03, "U": 1.94, "I": -0.25}, "charges_of_unlike_sites_e": {"I1": -0.4, "I2": -0.29, "I3": -0.07, "I4": -0.24}, "mean_basin_volumes_Å3": {"Au": 26.1, "U": 20.4, "I": 43.9}}, "structure": {"cell": {"a": 7.477, "b": 7.35, "c": 8.59, "alpha": 90.74, "beta": 105.84, "gamma": 109.79}, "sites": [["Au", "2i", 0.4171, 0.2997, 0.3259], ["U", "1a", 0, 0, 0], ["I", "2i", 0.2437, 0.9241, 0.8172], ["I", "2i", 0.2379, 0.4194, 1.0335], ["I", "2i", 0.2248, 0.4378, 0.5309], ["I", "2i", 0.2444, 0.913, 0.3078]], "relaxed_in": "r²SCAN+rVV10", "starting_structure": "a calculated one from the Alexandria database"}, "ground_state": {"method": "r²SCAN+rVV10", "program": "our DFT code", "energy_above_hull_meV_per_atom": 39, "magnetic_order": "antiferromagnetic"}, "notes_on_the_results": {"notes": ["The remaining notes are on the crystal's structure and ground state.", "The crystal's relaxation moved far from the starting structure."]}, "run_times": {"this_property": ["Our DFT code, r²SCAN+rVV10 single point with Bader charges (22 atoms, 120 k-points, spin-polarised): 9.7 min on 16 vCPUs (Intel Xeon)."]}}